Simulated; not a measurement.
{"step": "Al(C2H5)2Cl* → Al(C2H5)2* + Cl*", "face": "RuAl(100)", "about": "Part of a network of reactions for the thermal atomic layer deposition of RuAl on itself. The slab was cut from the crystal at rev-vdW-DF2's lattice (a = 2.993 Å), and is 8.8 Å thick, with its lowest 57% of atoms held and Al outermost. In rev-vdW-DF2 it had the lowest surface energy of 8 endings of 5 low-index faces that aren't polar, each in its smallest cell, at chemical potentials midway between those of the film's equilibria with its two neighbouring solids. In rev-vdW-DF2's tests of this slab with Cl, CO and an adatom, a finer k-mesh than the energies' moved an energy of adsorption by up to 0.02 eV (0.9%), a wider cell (where the site was the same) by 0.02 eV (0.9%), and more held layers by 0.02 eV (1.2%), where the percentages are of those energies' mean size.", "method": "Plane-wave PAW DFT in our DFT code. rev-vdW-DF2 made the structures and vibrations, from starts that learned potentials proposed, and r²SCAN+rVV10, optB88-vdW and RPBE are single points on those structures. optB88-vdW is close kin to rev-vdW-DF2, so their agreement shows little, and RPBE has no dispersion, so it binds large fragments too weakly. A star marks what is adsorbed. Each fragment is alone in its cell on a clean face, where a film that grows is crowded and rough. Energies are electronic, with no zero-point energy unless they say so. The slab is Al48Ru36, with its lowest 48 atoms held, in a cell of 1.07 nm² by 27.5 Å, with a dipole correction. Its k-mesh is 2×2 shifted for structures and 3×3 for energies, which are extrapolated from a Gaussian smearing of 0.2 eV. Each energy had a search for lower electronic states. rev-vdW-DF2's also tested for a magnet, and the other methods have spin only where it found one. Wavenumbers are with the slab held still, so by the reduced mass the stretch of a bond to one of its atoms is too low, by up to about half where that atom is much the lighter. Reactants and products are each at their lowest found, and apart, from runs that aren't among those timed here. Free molecules and solids were relaxed in rev-vdW-DF2 too, in cells and meshes of their own, and each method has one cutoff for them and the slab. Atoms count as bonded within 1.22 times the sum of their covalent radii plus 0.1 Å, and hollows of different stacking aren't told apart.", "search": "The learned potential PET-MAD began 18 scans and 40 guesses with the bonds half made, and refined the lowest, which it also tried at 24 other places. Another learned potential climbed from 32 copies of the lowest tops. DFT tried 3 of the lowest paths, and a lower one may exist. Moves between sites and conformers are taken to be faster than the step. One calculator jumped between all these structures, which is the likely cause of any warning on its trajectory's energy.", "known_errors": ["Against 15 barriers of small molecules on Ru, Rh, Ir and NiAl, derived from measurements (three are those of functionals that match molecular beams, one of them RPBE), the mean absolute error was 0.41 eV (46% of the mean size) in rev-vdW-DF2, 0.50 (55%) in r²SCAN+rVV10, 0.35 (39%) in optB88-vdW and 0.16 (18%) in RPBE. On average rev-vdW-DF2 put the 7 from the gas 0.56 eV (77%) too low, the 5 splittings on the surface 0.29 eV (31%) too low and the 3 recombinations 0.28 eV (22%) too high. In rev-vdW-DF2, 29 differences between them of over 0.2 eV (0.87 on average) were 58% off, and 86% had the right sign. So rev-vdW-DF2 missed our pass mark (0.2 eV and 25%, with differences under 50% off and 85% right in sign). RPBE met it. Trends between faces are barely tested. No measured case had a halogen, a precursor or a large ligand, or was on Mo or a silicide.", "In all 26 whole reactions that were checked against tabulated enthalpies (of metal halides, carbonyls and RuO₄), all four methods put the way from the gaseous precursor to the film too far uphill, by a mean 1.6 to 1.9 eV a molecule (47% to 57% of the mean size). Their spread doesn't show this error, and how it's shared among the steps is unknown.", "A random 162 steps were searched again on PET-MAD alone, about three times as hard and from another seed. In rev-vdW-DF2 its top was over 0.1 eV lower (about 14% of a typical barrier) in 24, and that much higher in 11. Only 10 of the lower ones were converged saddles that lead to the products, and those were at most 0.5 eV lower.", "As a test of the program alone, VASP made r²SCAN+rVV10 single points on the same structures for 1099 steps of smaller fragments without spin. Its barriers differed from our DFT code's by a mean 0.004 eV (0.6% of their mean size), and by at most 0.03."], "outcome": "The top is a saddle that was converged on DFT's forces, with a negative curvature along its mode. DFT relaxations from its two sides gave the structures before and after it. Those could stop at 0.05 eV/Å, so either may be a shelf and no true minimum.", "top_above_the_reactants_eV": {"rev-vdW-DF2": 0.53, "r²SCAN+rVV10": 0.65, "optB88-vdW": 0.5, "RPBE": 0.44, "range": "0.21 eV, 40% of their mean size (0.15 eV without RPBE)"}, "top_above_the_free_molecule_eV": {"rev-vdW-DF2": -1.42, "r²SCAN+rVV10": -1.47, "optB88-vdW": -1.49, "RPBE": -0.32, "range": "1.17 eV, 100% of their mean size (0.07 eV without RPBE)", "signs": "agree"}, "reaction_energy_eV": {"rev-vdW-DF2": 0.55, "r²SCAN+rVV10": 0.68, "optB88-vdW": 0.53, "RPBE": 0.31, "range": "0.37 eV, 71% of their mean size (0.15 eV without RPBE)", "signs": "agree"}, "rates": {"about": "By transition-state theory, at kT/h over the highest in free energy of the top and the two sides, with no tunnelling, diffusion or count of equivalent paths. Where two fragments meet, a constant is per site, and is to be multiplied by both coverages. The adsorbate's atoms vibrate harmonically on a rigid slab, with imaginary modes and those under 50 cm⁻¹ raised to that, which understates the entropy of what is loosely bound.", "°C": [200, 300, 400], "forward": {"rev-vdW-DF2_zero_point_change_to_the_top_eV": -0.02, "rev-vdW-DF2_prefactor_over_the_top_at_300_°C_per_s": "1.2e+13", "log10_rate_constant_per_s": {"rev-vdW-DF2": [7.6, 8.6, 9.3], "r²SCAN+rVV10": [6.3, 7.5, 8.4], "optB88-vdW": [7.9, 8.8, 9.5], "RPBE": [8.5, 9.4, 9.9], "range": [2.2, 1.9, 1.5], "range_without_RPBE": [1.6, 1.3, 1.1]}}, "backward": {"rev-vdW-DF2_zero_point_change_to_the_top_eV": 0.0, "rev-vdW-DF2_prefactor_over_the_top_at_300_°C_per_s": "9.2e+11", "log10_rate_constant_per_s": {"rev-vdW-DF2": [12.3, 12.2, 12.2], "r²SCAN+rVV10": [12.3, 12.3, 12.2], "optB88-vdW": [12.4, 12.3, 12.2], "RPBE": [10.6, 10.9, 11.0], "range": [1.8, 1.4, 1.2], "range_without_RPBE": [0.1, 0.1, 0.0]}}, "from_the_gas": {"about": "Of an ideal gas that is trapped at every collision, and then either leaves or takes this step, on 15 sites a nm².", "collisions_per_site_and_s_at_10_Pa": [7400.0, 6700.0, 6200.0], "log10_chance_per_collision": {"rev-vdW-DF2": [0.0, 0.0, 0.0], "r²SCAN+rVV10": [0.0, 0.0, 0.0], "optB88-vdW": [0.0, 0.0, 0.0], "RPBE": [-2.6, -3.1, -3.3], "range": [2.6, 3.1, 3.3], "range_without_RPBE": [0.0, 0.0, 0.0]}}}, "in_rev-vdW-DF2": {"apart": {"Al(C2H5)2Cl*": "Al to 4 Al and 1 Ru; C to 1 Al; Cl to 1 Al", "Al(C2H5)2*": "Al to 4 Al and 1 Ru; C to 1 Al", "Cl*": "Cl to 1 Al"}, "along_the_path": {"before": {"eV_against_the_top_on_the_structures_mesh": -0.49, "parting_Al1–Cl16_Å": 2.36, "bonded": "Al to 4 Al and 1 Ru; C to 1 Al; Cl to 1 Al"}, "top": {"eV_against_the_top_on_the_structures_mesh": 0.0, "parting_Al1–Cl16_Å": 3.92, "bonded": "Al to 4 Al and 1 Ru; C to 1 Al; Cl to 2 Al"}, "after": {"eV_against_the_top_on_the_structures_mesh": -0.06, "parting_Al1–Cl16_Å": 4.84, "bonded": "Al to 4 Al and 1 Ru; C to 1 Al; Cl to 1 Al"}}, "at_the_top": {"bonds_to_the_slab_Å": {"Al1–Ru(s)": [2.46], "Al1–Al(s)": [2.57, 2.84, 2.89, 3.06], "C2–Al(s)": [2.3], "Cl16–Al(s)": [2.36, 2.77]}, "own_bonds_Å": {"Al1–C2": 2.13, "C2–C5": 1.54, "Al1–C9": 1.99, "C9–C12": 1.53}, "bader_charge_e": -0.52, "bader_charges_e": {"Al1": 1.94, "C2": -0.83, "C5": 0.02, "C9": -0.65, "C12": 0.01, "Cl16": -0.86}, "work_function_eV": {"clean": 3.36, "with_it": 3.6}, "d_band_centre_of_the_bonded_atoms_when_clean_eV": -1.24, "largest_move_of_a_slab_atom_Å": 0.55, "wavenumbers_cm-1": "4 51 65 77 78 96 113 117 150 154 192 208 214 264 280 304 418 501 558 598 872 897 927 934 967 997 1158 1169 1197 1214 1345 1361 1372 1386 1429 1434 1446 1452 2875 2883 2896 2902 2909 2935 2954 2960 2966 2979", "structure_Å": "Al1 0.00 0.00 1.74; C2 0.32 -1.96 2.51; H3 0.86 -2.88 2.21; H4 1.05 -1.51 3.21; C5 -0.95 -2.39 3.26; H6 -0.73 -2.93 4.19; H7 -1.57 -3.05 2.63; H8 -1.60 -1.54 3.53; C9 -0.07 1.07 3.41; H10 0.92 0.98 3.89; H11 -0.78 0.58 4.10; C12 -0.45 2.54 3.24; H13 -0.46 3.09 4.20; H14 0.27 3.07 2.59; H15 -1.45 2.65 2.80; Cl16 -3.79 0.86 2.26; Ru(s) -0.10 0.24 -0.71; Al(s) 0.36 -2.04 0.21; Al(s) -0.56 2.48 0.03; Al(s) 2.17 0.71 0.05; Al(s) -2.37 -0.16 0.10; Al(s) -4.60 1.47 0.13"}}, "notes": ["No barrier was sought between the gas and its adsorbed state.", "In r²SCAN+rVV10, optB88-vdW the top lies below the reactants or the products, so the barrier is only the rise to the higher of those."], "doubts": ["Some of these results are doubtful; see the notes after them."], "notes_on_the_results": {"doubts": ["On a rigid slab the saddle has no imaginary mode, so its lowest one is left out of the rates."]}, "run_times": ["a search for a fragment's poses with the learned potential PET-MAD (100 atoms): 517 s on 16 vCPUs (Intel Xeon).", "a search for a step's saddles with the learned potential PET-MAD (100 atoms): 1,779 s on 16 vCPUs (Intel Xeon).", "rev-vdW-DF2 search for a saddle and its ends in our DFT code, with the learned potential PET-MAD choosing the steps, 2 runs (100 atoms): 1,010 to 1,393 s each on 16 vCPUs (AMD EPYC, Intel Xeon).", "rev-vdW-DF2 relaxation of a slab in our DFT code (84 atoms): 28 s on 16 vCPUs (AMD EPYC).", "rev-vdW-DF2 single point on a slab in our DFT code, with a search for lower electronic states, 3 runs (84 to 100 atoms): 16 to 369 s each on 16 vCPUs (AMD EPYC).", "r²SCAN+rVV10 single point on a slab in our DFT code, with a search for lower electronic states, 2 runs (84 to 100 atoms): 105 to 210 s each on 16 vCPUs (AMD EPYC).", "optB88-vdW single point on a slab in our DFT code, with a search for lower electronic states, 2 runs (84 to 100 atoms): 30 to 72 s each on 16 vCPUs (AMD EPYC, Intel Xeon).", "RPBE single point on a slab in our DFT code, with a search for lower electronic states, 2 runs (84 to 100 atoms): 25 to 99 s each on 16 vCPUs (AMD EPYC, Intel Xeon).", "searches for saddles and their ends with a learned potential, and not DFT (100 atoms): 32 s on one shared H100.", "rev-vdW-DF2 force constants of an adsorbate by finite differences in our DFT code, 3 runs (100 atoms): 361 to 586 s each on 16 vCPUs (AMD EPYC)."]}